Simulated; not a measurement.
{"step": "C2H6* → 2 CH3*", "face": "ZrSi₂(021)", "about": "Part of a network of reactions for the thermal atomic layer deposition of ZrSi2 on itself. The slab was cut from the crystal at rev-vdW-DF2's lattice (a = 3.698, b = 14.789, c = 3.674 Å), and is 8.9 Å thick, with its lowest 56% of atoms held and Si outermost. In rev-vdW-DF2 it had the lowest surface energy, by only 2.8%, of 36 endings of 9 low-index faces that aren't polar, each in its smallest cell, at chemical potentials midway between those of the film's equilibria with its two neighbouring solids. In rev-vdW-DF2's tests of this slab with Cl, CO and an adatom, a finer k-mesh than the energies' moved an energy of adsorption by up to 0.02 eV (1.3%), a wider cell (where the site was the same) by 0.03 eV (2.3%), and more held layers by 0.10 eV (7.1%), where the percentages are of those energies' mean size. By rev-vdW-DF2's static energies this ending would take up more Si even at the film's Si-poor limit, so a lone fragment here binds to a face that would probably be partly covered.", "method": "Plane-wave PAW DFT in our DFT code. rev-vdW-DF2 made the structures and vibrations, from starts that learned potentials proposed, and r²SCAN+rVV10, optB88-vdW and RPBE are single points on those structures. optB88-vdW is close kin to rev-vdW-DF2, so their agreement shows little, and RPBE has no dispersion, so it binds large fragments too weakly. A star marks what is adsorbed. Each fragment is alone in its cell on a clean face, where a film that grows is crowded and rough. Energies are electronic, with no zero-point energy unless they say so. The slab is Zr18Si36, with its lowest 30 atoms held, in a cell of 0.92 nm² by 27.5 Å, with a dipole correction. Its k-mesh is 2×2 shifted for structures and 3×3 for energies, which are extrapolated from a Gaussian smearing of 0.2 eV. Each energy had a search for lower electronic states. rev-vdW-DF2's also tested for a magnet, and the other methods have spin only where it found one. Wavenumbers are with the slab held still, so by the reduced mass the stretch of a bond to one of its atoms is too low, by up to about half where that atom is much the lighter. Reactants and products are each at their lowest found, and apart, from runs that aren't among those timed here. Free molecules and solids were relaxed in rev-vdW-DF2 too, in cells and meshes of their own, and each method has one cutoff for them and the slab. Atoms count as bonded within 1.22 times the sum of their covalent radii plus 0.1 Å, and hollows of different stacking aren't told apart.", "search": "The learned potential PET-MAD began 18 scans and 40 guesses with the bonds half made, and refined the lowest, which it also tried at 24 other places. Another learned potential climbed from 32 copies of the lowest tops. DFT tried 1 of the lowest paths, and a lower one may exist. Moves between sites and conformers are taken to be faster than the step. One calculator jumped between all these structures, which is the likely cause of any warning on its trajectory's energy.", "known_errors": ["Against 15 barriers of small molecules on Ru, Rh, Ir and NiAl, derived from measurements (three are those of functionals that match molecular beams, one of them RPBE), the mean absolute error was 0.41 eV (46% of the mean size) in rev-vdW-DF2, 0.50 (55%) in r²SCAN+rVV10, 0.35 (39%) in optB88-vdW and 0.16 (18%) in RPBE. On average rev-vdW-DF2 put the 7 from the gas 0.56 eV (77%) too low, the 5 splittings on the surface 0.29 eV (31%) too low and the 3 recombinations 0.28 eV (22%) too high. In rev-vdW-DF2, 29 differences between them of over 0.2 eV (0.87 on average) were 58% off, and 86% had the right sign. So rev-vdW-DF2 missed our pass mark (0.2 eV and 25%, with differences under 50% off and 85% right in sign). RPBE met it. Trends between faces are barely tested. No measured case had a halogen, a precursor or a large ligand, or was on Mo or a silicide.", "A random 162 steps were searched again on PET-MAD alone, about three times as hard and from another seed. In rev-vdW-DF2 its top was over 0.1 eV lower (about 14% of a typical barrier) in 24, and that much higher in 11. Only 10 of the lower ones were converged saddles that lead to the products, and those were at most 0.5 eV lower.", "As a test of the program alone, VASP made r²SCAN+rVV10 single points on the same structures for 1099 steps of smaller fragments without spin. Its barriers differed from our DFT code's by a mean 0.004 eV (0.6% of their mean size), and by at most 0.03."], "outcome": "The top is a saddle that was converged on DFT's forces, with a negative curvature along its mode. DFT relaxations from its two sides gave the structures before and after it. Those could stop at 0.05 eV/Å, so either may be a shelf and no true minimum.", "top_above_the_reactants_eV": {"rev-vdW-DF2": 2.15, "r²SCAN+rVV10": 2.07, "optB88-vdW": 2.19, "RPBE": 2.35, "range": "0.28 eV, 13% of their mean size (0.12 eV without RPBE)"}, "top_above_the_free_molecule_eV": {"rev-vdW-DF2": 1.94, "r²SCAN+rVV10": 1.86, "optB88-vdW": 1.93, "RPBE": 2.47, "range": "0.61 eV, 30% of their mean size (0.08 eV without RPBE)", "signs": "agree"}, "reaction_energy_eV": {"rev-vdW-DF2": -1.23, "r²SCAN+rVV10": -1.49, "optB88-vdW": -1.15, "RPBE": -0.78, "range": "0.71 eV, 61% of their mean size (0.34 eV without RPBE)", "signs": "agree"}, "rates": {"about": "By transition-state theory, at kT/h over the highest in free energy of the top and the two sides, with no tunnelling, diffusion or count of equivalent paths. Where two fragments meet, a constant is per site, and is to be multiplied by both coverages. The adsorbate's atoms vibrate harmonically on a rigid slab, with imaginary modes and those under 50 cm⁻¹ raised to that, which understates the entropy of what is loosely bound.", "°C": [200, 300, 400], "forward": {"rev-vdW-DF2_zero_point_change_to_the_top_eV": -0.14, "rev-vdW-DF2_prefactor_over_the_top_at_300_°C_per_s": "1.1e+12", "log10_rate_constant_per_s": {"rev-vdW-DF2": [-9.4, -5.6, -2.9], "r²SCAN+rVV10": [-8.6, -4.9, -2.3], "optB88-vdW": [-9.8, -5.9, -3.2], "RPBE": [-11.6, -7.4, -4.4], "range": [3.0, 2.5, 2.1], "range_without_RPBE": [1.2, 1.0, 0.9]}}, "backward": {"rev-vdW-DF2_zero_point_change_to_the_top_eV": -0.05, "rev-vdW-DF2_prefactor_over_the_top_at_300_°C_per_s": "1.5e+14", "log10_rate_constant_per_s": {"rev-vdW-DF2": [-21.4, -15.1, -10.7], "r²SCAN+rVV10": [-23.4, -16.7, -12.0], "optB88-vdW": [-21.0, -14.8, -10.4], "RPBE": [-18.7, -12.9, -8.8], "range": [4.7, 3.8, 3.2], "range_without_RPBE": [2.4, 1.9, 1.6]}}, "from_the_gas": {"about": "Of an ideal gas that is trapped at every collision, and then either leaves or takes this step, on 15 sites a nm².", "collisions_per_site_and_s_at_10_Pa": [15000.0, 13000.0, 12000.0], "log10_chance_per_collision": {"rev-vdW-DF2": [-21.4, -17.8, -15.2], "r²SCAN+rVV10": [-20.5, -17.1, -14.6], "optB88-vdW": [-21.3, -17.6, -15.1], "RPBE": [-27.0, -22.4, -19.1], "range": [6.5, 5.3, 4.5], "range_without_RPBE": [0.9, 0.7, 0.6]}}}, "in_rev-vdW-DF2": {"apart": {"C2H6*": "no bond to the slab", "CH3*": "C to 1 Si and 1 Zr; H to 1 Zr"}, "along_the_path": {"before": {"eV_against_the_top_on_the_structures_mesh": -2.16, "parting_C1–C5_Å": 1.52, "bonded": "no bond to the slab"}, "top": {"eV_against_the_top_on_the_structures_mesh": 0.0, "parting_C1–C5_Å": 2.2, "bonded": "C to 1 Si and 1 Zr; H to 1 Zr"}, "after": {"eV_against_the_top_on_the_structures_mesh": -2.7, "parting_C1–C5_Å": 4.62, "bonded": "C to 1 Si and 1 Zr; H to 1 Zr; C to 1 Si"}}, "at_the_top": {"bonds_to_the_slab_Å": {"C1–Si(s)": [2.18], "C1–Zr(s)": [2.8], "H2–Zr(s)": [2.24]}, "own_bonds_Å": {"C1–H2": 1.11, "C1–H3": 1.09, "C1–H4": 1.09, "C5–H6": 1.09, "C5–H7": 1.09, "C5–H8": 1.09}, "bader_charge_e": -0.21, "bader_charges_e": {"C1": -0.42, "H2": -0.01, "H3": 0.08, "H4": 0.08, "C5": -0.06, "H6": 0.04, "H7": 0.04, "H8": 0.04}, "work_function_eV": {"clean": 4.95, "with_it": 4.22}, "d_band_centre_of_the_bonded_atoms_when_clean_eV": 1.3, "moment_of_the_cell_μB": 0.64, "largest_move_of_a_slab_atom_Å": 0.2, "wavenumbers_cm-1": "767i 45 65 73 173 186 202 217 614 620 860 906 941 1073 1252 1335 1380 1383 2763 3006 3027 3132 3163 3167", "structure_Å": "C1 0.00 0.00 1.23; H2 -0.95 0.56 1.08; H3 -0.12 -1.03 1.58; H4 0.86 0.59 1.55; C5 -0.67 0.45 3.27; H6 -0.67 1.54 3.24; H7 -1.64 -0.04 3.28; H8 0.12 -0.01 3.87; Zr(s) -1.27 0.84 -1.12; Si(s) 0.98 -0.66 -0.60"}}, "notes": ["In RPBE the reactant lies above the free molecule at this structure, so that method's rates here mean little.", "No barrier was sought between the gas and its adsorbed state."], "run_times": ["a search for a fragment's poses with the learned potential PET-MAD (62 atoms): 150 s on 16 vCPUs (AMD EPYC).", "a search for a step's saddles with the learned potential PET-MAD (62 atoms): 1,440 s on 16 vCPUs (AMD EPYC).", "rev-vdW-DF2 search for a saddle and its ends in our DFT code, with the learned potential PET-MAD choosing the steps, 2 runs (62 atoms): 346 to 739 s each on 16 vCPUs (AMD EPYC).", "rev-vdW-DF2 relaxation of a slab in our DFT code (54 atoms): 18 s on 16 vCPUs (AMD EPYC).", "rev-vdW-DF2 single point on a slab in our DFT code, with a search for lower electronic states, 4 runs (54 to 62 atoms): 10 to 330 s each on 16 vCPUs (AMD EPYC, Intel Xeon).", "r²SCAN+rVV10 single point on a slab in our DFT code, with a search for lower electronic states, 3 runs (54 to 62 atoms): 177 to 245 s each on 16 vCPUs (AMD EPYC, Intel Xeon).", "optB88-vdW single point on a slab in our DFT code, with a search for lower electronic states, 3 runs (54 to 62 atoms): 75 to 184 s each on 16 vCPUs (AMD EPYC, Intel Xeon).", "RPBE single point on a slab in our DFT code, with a search for lower electronic states, 3 runs (54 to 62 atoms): 42 to 82 s each on 16 vCPUs (AMD EPYC, Intel Xeon).", "searches for saddles and their ends with a learned potential, and not DFT (62 atoms): 37 s on one shared H100.", "rev-vdW-DF2 force constants of an adsorbate by finite differences in our DFT code, 4 runs (62 atoms): 167 to 518 s each on 16 vCPUs (AMD EPYC, Intel Xeon)."]}